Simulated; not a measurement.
{"formula": "C10H8Cl2N8Zn", "space_group": "Cc", "property": "effective masses", "method": {"name": "r²SCAN+rVV10 without spin–orbit coupling or phonons, as the bare bands' conductivity masses, averaged over each edge's carriers at 300 K", "program": "The DFT code and BoltzTraP2 26.3.1"}, "notes": ["A carrier's mass is the harmonic mean over directions.", "The distance to the next band is the least at one k-point, among the states within 0.1 eV of the edge.", "A density-of-states mass gives the effective density of states at 300 K, and can lie under the conductivity mass where a band isn't parabolic.", "Coordinates of k are in the reciprocal axes of the conventional cell.", "The remaining notes are on the crystal's structure and ground state.", "In a crystal of molecules, the gap in r²SCAN+rVV10 was typically 35 to 45% narrower than by G₀W₀ in our tests."], "structure": {"cell": {"a": 6.625, "b": 11.775, "c": 16.873, "beta": 95.8}, "sites": [["Zn", "4a", 0.0011, 0.0668, 0.0007], ["C", "4a", 0.0315, 0.1617, 0.6763], ["C", "4a", 0.0918, 0.1109, 0.8306], ["C", "4a", 0.1209, 0.1512, 0.2095], ["C", "4a", 0.2318, 0.1711, 0.7895], ["C", "4a", 0.2442, 0.0868, 0.1657], ["C", "4a", 0.3459, 0.1544, 0.9145], ["C", "4a", 0.3626, 0.1305, 0.3182], ["C", "4a", 0.3999, -0.0097, 0.0823], ["C", "4a", 0.4152, 0.4242, 0.287], ["C", "4a", 0.4285, 0.0488, 0.2053], ["N", "4a", 0.0237, 0.4888, 0.1507], ["N", "4a", 0.168, 0.1018, 0.9096], ["N", "4a", 0.184, 0.172, 0.2861], ["N", "4a", 0.2068, 0.1981, 0.7129], ["N", "4a", 0.2301, 0.0481, 0.0881], ["N", "4a", 0.3917, 0.1959, 0.8441], ["N", "4a", 0.3884, 0.3977, 0.2093], ["N", "4a", 0.4922, 0.0685, 0.2812], ["H", "4a", 0.0183, 0.2543, 0.3324], ["H", "4a", 0.0012, 0.1804, 0.6132], ["H", "4a", 0.1667, 0.4484, 0.1626], ["H", "4a", 0.2966, 0.4728, 0.3117], ["H", "4a", 0.4052, 0.1504, 0.3805], ["H", "4a", 0.4478, 0.1649, 0.9682], ["H", "4a", 0.4393, 0.0525, 0.5294], ["H", "4a", 0.4759, 0.3132, 0.6854], ["Cl", "4a", 0.3076, 0.4137, 0.9775], ["Cl", "4a", 0.314, 0.2793, 0.519]], "relaxed_in": "r²SCAN+rVV10", "starting_structure": "a measured one from the Crystallography Open Database"}, "values": {"electron_mass_mₑ": 9.5, "electron_masses_by_direction_mₑ": {"normal to the ab plane": 7.2, "along b": 8.0, "along a": 19}, "electron_density_of_states_mass_mₑ": 8.8, "effective_density_of_conduction_states_at_300_K_per_cm3": 6.6e+20, "conduction_bottom_at": "near k = (0.26, 1, −0.04)", "distance_to_the_next_conduction_band_eV": 0.0, "hole_mass_mₑ": 11, "hole_masses_by_direction_mₑ": {"along b": 7.5, "at 32° from [101]": 11, "at 15° from [10−1]": 22}, "hole_density_of_states_mass_mₑ": 8.0, "effective_density_of_valence_states_at_300_K_per_cm3": 5.6e+20, "valence_top_at": "Γ", "distance_to_the_next_valence_band_eV": 0.0}, "ground_state": {"method": "r²SCAN+rVV10", "program": "dft", "energy_above_hull_meV_per_atom": 172, "magnetic_order": "none"}, "notes_on_the_results": {"notes": ["The remaining notes are on the crystal's structure and ground state.", "Its volume ends 5% smaller than in the measured structure from which it began. The calculation leaves out thermal and zero-point expansion."], "on_the_method": {"known_error": "We have no test on crystals of molecules or on bands as narrow as its electrons' and holes', whose masses depend strongly on the functional, and whose real carriers often hop as small polarons."}}, "run_times": {"this_property": ["r²SCAN+rVV10 single point with band energies, 7 runs (58 atoms, 16 k-points): from 20 s (bands at 2 k-points) to 6.0 min (bands at 320 k-points) on 16 vCPUs (Intel Xeon), summing to 16 min.", "BoltzTraP2, band interpolation and Boltzmann transport (58 atoms, 14 bands, 304 irreducible k-points): 10 s on 4 vCPUs (AMD EPYC).", "Together these used 4.2 vCPU-hours."]}}